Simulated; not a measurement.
{"formula": "GeO2", "space_group": "Ama2", "property": "electronic permittivity and Born charges", "method": {"name": "HSE06 perturbation theory, with the ions held, on the structure from r²SCAN", "program": "dft", "known_error": "In our tests of HSE06 on 19 crystals without moments, the electronic permittivity was typically 2% from the measured one, and at worst 35% too low."}, "notes": ["The indices and the reflectance, at normal incidence, hold well below the gap and above the vibrations, and the polarisability is by Clausius and Mossotti's relation. A single permittivity is a mean over directions, and the single index and the reflectance follow from the mean electronic permittivity. The principal indices are listed lowest first, and the birefringence is their spread.", "Tensors have x along a and y in the plane of a and b, and a Born tensor is that of the atom at its site's listed position, with a row for each direction of the field. An element's sites are numbered in the structure's order.", "The structure's stability wasn't tested in HSE06.", "The remaining notes are on the crystal's structure and ground state.", "The gap in r²SCAN is typically 20 to 30% too narrow, by our tests."], "structure": {"cell": {"a": 8.597, "b": 8.957, "c": 5.077}, "sites": [["Ge", "8c", 0.0637, 0.1642, 0], ["O", "4a", 0, 0, 0.1516], ["O", "4b", 0.25, 0.1524, 0.8664], ["O", "8c", 0.0639, 0.3032, 0.2396]], "relaxed_in": "r²SCAN", "starting_structure": "a calculated one from the Alexandria database"}, "values": {"electronic_permittivity": 2.5, "refractive_index": 1.58, "principal_refractive_indices": [1.578, 1.581, 1.585], "birefringence": 0.008, "reflectance_below_the_gap": 0.051, "electronic_polarisability_Å3_per_formula_unit": 3.89, "electronic_permittivity_tensor": [[2.51, 0, 0], [0, 2.5, 0], [0, 0, 2.49]], "born_charges_e": [{"site": "Ge", "mean": 3.37, "tensor": [[3.41, -0.07, -0.51], [-0.04, 3.38, -0.4], [0.5, 0.47, 3.31]]}, {"site": "O1", "mean": -1.68, "tensor": [[-1.23, -0.54, 0], [-0.57, -2.67, 0], [0, 0, -1.14]]}, {"site": "O2", "mean": -1.7, "tensor": [[-2.98, 0, 0], [0, -1.04, 0.04], [0, -0.07, -1.08]]}, {"site": "O3", "mean": -1.68, "tensor": [[-1.31, 0.29, 0.51], [0.29, -1.52, -0.72], [0.5, -0.72, -2.2]]}]}, "measured": ["Measured on GeO2 (P42/mnm): electronic permittivity 4.1 (in the basal plane).", "Measured on GeO2 (P42/mnm): electronic permittivity 4.4 (along c).", "Measured on GeO2 (amorphous): refractive index 1.62.", "Measured on GeO2 (quartz, P3121): refractive index 1.735.", "Measured on GeO2 (hexagonal, P3121): size of the birefringence 0.04."], "ground_state": {"method": "r²SCAN", "program": "dft", "energy_above_hull_meV_per_atom": 80, "magnetic_order": "none"}, "notes_on_the_results": {"notes": ["The remaining notes are on the crystal's structure and ground state.", "The crystal lies 80 meV per atom above another structure of this formula, one from the Materials Project in space group P4_2/mnm."]}, "run_times": {"this_property": ["HSE06 single point (12 atoms, 18 k-points): 5 s on 16 vCPUs (AMD EPYC).", "HSE06 DFPT permittivity and Born charges with their ground state (12 atoms, 18 k-points, further k-points of its own for the field's response): 21 s on 16 vCPUs (AMD EPYC).", "Together these used 6.9 vCPU-minutes."]}}